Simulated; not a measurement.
{"material": "amorphous SiO₂/largely crystalline HfO₂ with an oxide layer of 50% La and 50% Zr", "family": "dipole layers between amorphous silica and largely crystalline hafnia", "design": {"dopant": "Zr", "codopant": "La", "share": 50}, "added_cations_1e14_per_cm2": {"La": 3.63, "Zr": 3.63}, "method": "Learned potentials made this structure. NEP89 quenched the two films, and PET-MAD relaxed them, and then, with every mass set to 25 u, melted the middle of the stack at 5000 K, held it at 3200 K for 4.5 ps, cooled it to 1400 K in 9 ps and then to 100 K, and relaxed it. r²SCAN at 500 eV (PAW, Γ point, dipole correction) then relaxed it for up to 12 steps, towards 0.12 eV/Å. Atoms tagged 0 stayed where the potentials put them, and those tagged 2 moved as one body. The undoped stacks' and crystalline oxides' values were calculated beforehand in the DFT code, with the same PAW files. A threshold shift is the vacuum step of a blank, which is the same stack with a layer of HfO₂, less this stack's.", "check_against_measurements": "This method missed its check: for six elements, differences between mean shifts were 0.32 V off, where 0.25 was allowed and predicting no change gives 0.44. That supports a large change's direction, and not its size. The other quantities are unchecked. No measured shift was compared for Zr.", "limits": "There is no silicon channel, gate metal or fixed charge, and the layer was put at the interface by hand. The potentials have no explicit long-range electrostatics. PET-MAD's energies favour large dipoles more than r²SCAN's do, so it probably exaggerates differences between layers. The slab's free faces can set its gap. The melt's height is fixed by an assumed volume for each oxide, which the added thickness mostly repeats.", "note": "This is one small glass. Its step scatters from glass to glass by 0.6 to 1.2 V, depending on the layer, so only the mean of many is a prediction. A state's shares are as the DFT code divides it among the atoms, and another division would give other shares.", "zero_of_the_shifts": "The blank only adds HfO₂ to HfO₂, which should shift nothing, yet its vacuum step lies 0.26 ± 0.05 V from that of the stack with no layer, for an unknown cause. So the zero of these shifts is unsure by about that much, and those from the blank were mostly more negative than the measured ones.", "threshold_shift_of_all_cells_V": {"mean": -0.437, "standard_error": 0.067, "cells": 128, "mean_from_the_stack_with_no_layer": -0.173}, "r2SCAN": {"vacuum_step_hafnia_less_silica_eV": -2.881, "slab_gap_eV": 3.251, "highest_filled_state_shares": {"Si": 0.04, "O": 0.94, "Hf": 0.0, "La": 0.03, "Zr": 0.0}, "lowest_empty_state_shares": {"Si": 0.0, "O": 0.4, "Hf": 0.6, "La": 0.0, "Zr": 0.0}, "threshold_shift_V": 1.28, "largest_force_left_eV_per_angstrom": 0.146, "dopants": {"La": {"effective_coordination_number": 4.66, "oxygen_bond_angstrom": 2.391, "share_of_its_oxygens_on_Si": 0.65, "share_of_its_oxygens_on_Hf": 0.25}, "Zr": {"effective_coordination_number": 4.44, "oxygen_bond_angstrom": 2.033, "share_of_its_oxygens_on_Si": 0.29, "share_of_its_oxygens_on_Hf": 0.62}}, "Si_O_Si_bridges": 40, "oxygens_on_one_Si": 16, "O_O_bonds": 0}, "structure_from_the_learned_potentials": {"cell_angstrom": [10.5, 10.5, 29.0], "elements": "Si Si Si Si O Si O O O O O O O O Si O Si O O O O Si Si O Si O Si Si O Si O Si O O Si O O Si Si O Si O O O Si O Si O O O O O O O O Si O O O Si O O O O O O Si O O O Si O O O O Hf Hf Hf O O Hf O Hf O Hf O O Hf O O Hf Hf O O Hf Hf O O Hf Hf O O O O Hf O O Hf O Hf O O Hf O O O O O O O Hf O O O O Hf Hf O O O O O Hf Hf O O O O O O O O Hf Hf O O O O La O O Zr O La Zr O O Zr O Zr O La O O O La", "tags": "1011010101001010100110011001000000101001000111001101111100101101010111101222222221111221111221211111112211122121212122121112112122111222121222221111111111111111111111", "positions_angstrom": [[4.623, 10.276, 12.108], [0.029, 0.477, 6.042], [2.573, 1.758, 13.545], [1.609, 2.701, 9.383], [0.359, 4.674, 5.403], [0.892, 8.18, 15.165], [9.82, 3.483, 7.425], [8.921, 7.486, 12.157], [0.684, 6.24, 7.613], [6.173, 0.236, 12.271], [0.181, 1.954, 5.391], [3.672, 9.9, 7.694], [2.28, 7.97, 14.334], [10.15, 7.222, 5.414], [4.522, 2.728, 9.283], [7.643, 7.976, 5.492], [0.035, 5.613, 8.907], [6.54, 6.491, 7.29], [8.519, 3.264, 5.122], [3.566, 0.962, 12.54], [4.281, 9.812, 10.576], [5.299, 6.483, 8.302], [2.772, 0.63, 7.093], [2.497, 5.359, 18.406], [10.461, 7.72, 12.588], [7.267, 3.893, 7.344], [9.726, 9.904, 8.563], [5.554, 4.891, 11.023], [4.418, 3.445, 7.793], [9.18, 8.419, 5.918], [9.658, 9.838, 5.243], [4.358, 3.107, 6.223], [4.987, 6.878, 5.211], [2.139, 1.494, 8.321], [10.383, 2.277, 11.833], [1.559, 10.446, 6.251], [4.393, 9.052, 13.196], [0.732, 6.16, 5.983], [6.57, 6.749, 5.702], [5.176, 8.06, 8.799], [3.713, 6.039, 5.874], [9.44, 8.628, 7.538], [3.912, 6.239, 7.478], [5.211, 1.32, 9.074], [3.97, 9.071, 9.126], [5.505, 3.356, 10.475], [8.556, 4.02, 8.299], [9.779, 0.637, 7.487], [1.155, 2.124, 12.881], [9.17, 1.252, 12.098], [2.232, 6.563, 5.481], [0.897, 4.226, 9.233], [5.608, 5.668, 9.615], [0.498, 6.714, 15.728], [8.376, 3.163, 9.613], [1.185, 8.207, 10.051], [7.074, 5.351, 5.051], [8.817, 5.601, 8.622], [1.0, 8.527, 11.647], [9.993, 3.36, 5.814], [0.378, 6.762, 10.009], [0.578, 1.965, 10.383], [3.708, 4.437, 5.526], [0.622, 9.476, 9.248], [3.584, 1.677, 6.134], [4.457, 6.773, 14.567], [7.146, 3.866, 5.72], [3.07, 3.042, 10.01], [2.702, 8.103, 9.55], [8.567, 10.117, 9.608], [3.88, 8.308, 14.528], [5.812, 2.971, 5.489], [0.71, 5.504, 20.29], [0.759, 6.646, 23.896], [7.762, 6.646, 23.889], [4.262, 0.027, 22.418], [6.011, 2.692, 23.519], [7.761, 0.029, 22.42], [6.011, 4.162, 22.126], [9.514, 6.691, 21.933], [9.51, 2.692, 23.525], [0.165, 3.831, 16.578], [4.372, 9.608, 17.799], [9.257, 3.113, 18.817], [0.602, 9.603, 18.248], [6.013, 6.69, 21.933], [9.512, 4.163, 22.135], [4.247, 4.165, 18.64], [0.955, 9.218, 16.356], [4.267, 5.564, 20.275], [9.43, 5.594, 16.104], [7.762, 5.277, 22.416], [7.757, 3.84, 23.946], [8.433, 5.351, 14.384], [0.762, 5.279, 22.421], [7.693, 4.385, 18.647], [4.232, 0.18, 20.278], [7.626, 9.61, 15.729], [0.772, 4.179, 18.649], [2.564, 1.423, 19.759], [6.412, 2.926, 18.867], [7.96, 3.975, 16.633], [2.508, 1.443, 21.936], [2.51, 9.415, 22.135], [9.658, 1.481, 19.897], [0.695, 0.167, 20.222], [0.907, 2.711, 20.024], [0.759, 0.03, 22.422], [6.013, 1.44, 21.936], [5.742, 7.047, 19.625], [2.508, 6.694, 21.938], [4.163, 2.667, 19.938], [4.261, 5.278, 22.417], [4.256, 5.303, 11.886], [4.263, 6.644, 23.891], [6.242, 10.213, 18.429], [9.51, 9.414, 22.13], [4.262, 3.837, 23.944], [7.841, 0.646, 20.289], [6.012, 9.412, 22.129], [5.928, 1.225, 19.78], [8.939, 1.541, 14.938], [5.919, 5.446, 18.333], [0.761, 1.397, 23.896], [0.909, 7.983, 19.535], [9.42, 7.019, 19.766], [2.511, 2.691, 23.522], [7.921, 5.442, 20.306], [7.76, 9.088, 23.946], [0.758, 9.089, 23.947], [2.414, 2.813, 18.01], [7.536, 7.871, 19.714], [2.455, 6.774, 19.88], [2.51, 7.942, 23.523], [4.262, 9.086, 23.945], [0.762, 3.84, 23.949], [3.943, 8.07, 19.401], [7.762, 1.397, 23.895], [4.517, 1.101, 17.203], [4.26, 1.395, 23.89], [2.511, 4.164, 22.132], [9.511, 1.443, 21.939], [6.012, 7.94, 23.519], [9.51, 7.941, 23.519], [9.633, 5.614, 18.266], [9.889, 3.818, 12.02], [10.335, 8.644, 13.986], [0.466, 6.208, 12.908], [7.247, 1.305, 10.23], [2.391, 0.995, 14.976], [7.922, 6.814, 16.622], [8.791, 5.404, 12.444], [9.392, 8.517, 18.27], [6.038, 5.709, 15.814], [7.53, 8.777, 17.437], [4.475, 3.989, 16.617], [9.905, 0.779, 17.919], [3.339, 2.264, 16.236], [6.919, 5.096, 11.874], [9.28, 2.322, 16.565], [5.689, 7.857, 17.636], [8.215, 10.254, 13.6], [4.078, 9.083, 15.915], [3.236, 3.166, 14.158], [2.485, 10.396, 18.34], [2.685, 5.383, 13.33]]}, "structure_after_r2SCAN": {"cell_angstrom": [10.5, 10.5, 29.0], "elements": "Si Si Si Si O Si O O O O O O O O Si O Si O O O O Si Si O Si O Si Si O Si O Si O O Si O O Si Si O Si O O O Si O Si O O O O O O O O Si O O O Si O O O O O O Si O O O Si O O O O Hf Hf Hf O O Hf O Hf O Hf O O Hf O O Hf Hf O O Hf Hf O O Hf Hf O O O O Hf O O Hf O Hf O O Hf O O O O O O O Hf O O O O Hf Hf O O O O O Hf Hf O O O O O O O O Hf Hf O O O O La O O Zr O La Zr O O Zr O Zr O La O O O La", "tags": "1011010101001010100110011001000000101001000111001101111100101101010111101222222221111221111221211111112211122121212122121112112122111222121222221111111111111111111111", "positions_angstrom": [[4.65, 10.139, 12.036], [0.029, 0.477, 6.042], [2.569, 1.542, 13.515], [1.606, 2.685, 9.391], [0.359, 4.674, 5.403], [1.094, 7.883, 15.034], [9.82, 3.483, 7.425], [8.997, 7.452, 12.121], [0.684, 6.24, 7.613], [6.19, 0.136, 12.167], [0.181, 1.954, 5.391], [3.672, 9.9, 7.694], [2.479, 7.727, 14.19], [10.15, 7.222, 5.414], [4.506, 2.716, 9.269], [7.643, 7.976, 5.492], [0.03, 5.599, 8.889], [6.54, 6.491, 7.29], [8.519, 3.264, 5.122], [3.574, 0.778, 12.511], [4.238, 9.732, 10.531], [5.299, 6.483, 8.302], [2.772, 0.63, 7.093], [2.75, 5.013, 18.152], [10.57, 7.604, 12.489], [7.267, 3.893, 7.344], [9.726, 9.904, 8.563], [5.592, 4.857, 11.0], [4.418, 3.445, 7.793], [9.18, 8.419, 5.918], [9.658, 9.838, 5.243], [4.358, 3.107, 6.223], [4.987, 6.878, 5.211], [2.139, 1.494, 8.321], [10.382, 2.091, 11.851], [1.559, 10.446, 6.251], [4.553, 8.881, 13.1], [0.732, 6.16, 5.983], [6.57, 6.749, 5.702], [5.19, 8.054, 8.781], [3.713, 6.039, 5.874], [9.44, 8.628, 7.538], [3.912, 6.239, 7.478], [5.175, 1.298, 9.077], [3.951, 9.025, 9.075], [5.517, 3.331, 10.448], [8.556, 4.02, 8.299], [9.779, 0.637, 7.487], [1.103, 1.839, 12.938], [9.167, 1.065, 12.045], [2.232, 6.563, 5.481], [0.881, 4.212, 9.265], [5.598, 5.675, 9.625], [0.727, 6.376, 15.512], [8.387, 3.197, 9.641], [1.194, 8.187, 9.984], [7.074, 5.351, 5.051], [8.817, 5.601, 8.622], [1.072, 8.494, 11.592], [9.993, 3.36, 5.814], [0.345, 6.766, 9.983], [0.61, 1.918, 10.403], [3.708, 4.437, 5.526], [0.628, 9.49, 9.244], [3.584, 1.677, 6.134], [4.651, 6.602, 14.509], [7.146, 3.866, 5.72], [3.067, 3.033, 10.019], [2.69, 8.031, 9.45], [8.561, 10.099, 9.607], [4.066, 8.123, 14.429], [5.812, 2.971, 5.489], [0.965, 5.145, 20.049], [0.99, 6.312, 23.633], [7.994, 6.312, 23.626], [4.493, -0.307, 22.156], [6.242, 2.358, 23.256], [7.993, -0.305, 22.157], [6.243, 3.828, 21.863], [9.745, 6.357, 21.67], [9.742, 2.357, 23.263], [0.419, 3.507, 16.28], [4.617, 9.274, 17.716], [9.436, 2.791, 18.52], [0.802, 9.26, 18.11], [6.244, 6.356, 21.67], [9.743, 3.828, 21.872], [4.545, 3.809, 18.425], [1.249, 8.851, 16.261], [4.486, 5.221, 20.046], [9.678, 5.209, 15.883], [7.993, 4.943, 22.153], [7.989, 3.505, 23.683], [8.529, 5.3, 14.234], [0.993, 4.945, 22.159], [7.927, 4.187, 18.26], [4.51, -0.163, 20.0], [7.689, 8.746, 15.357], [1.032, 3.839, 18.378], [2.814, 1.098, 19.497], [6.618, 2.732, 18.646], [8.243, 3.56, 16.302], [2.739, 1.108, 21.673], [2.742, 9.081, 21.872], [9.861, 1.199, 19.637], [0.904, -0.144, 20.002], [1.13, 2.379, 19.756], [0.991, -0.305, 22.159], [6.244, 1.105, 21.673], [5.974, 6.694, 19.416], [2.739, 6.359, 21.675], [4.376, 2.36, 19.77], [4.493, 4.944, 22.154], [4.325, 5.221, 11.923], [4.494, 6.31, 23.629], [6.566, 9.887, 18.116], [9.742, 9.08, 21.867], [4.494, 3.503, 23.681], [8.045, 0.373, 20.026], [6.244, 9.077, 21.866], [6.153, 0.95, 19.424], [8.895, 0.959, 14.923], [6.086, 5.144, 18.088], [0.992, 1.063, 23.634], [1.116, 7.641, 19.38], [9.66, 6.663, 19.504], [2.742, 2.357, 23.259], [8.166, 5.094, 20.02], [7.991, 8.754, 23.684], [0.99, 8.755, 23.684], [2.64, 2.476, 17.774], [7.769, 7.529, 19.488], [2.676, 6.415, 19.624], [2.741, 7.608, 23.26], [4.493, 8.752, 23.683], [0.993, 3.505, 23.686], [4.166, 7.734, 19.24], [7.993, 1.062, 23.632], [4.771, 0.9, 17.4], [4.492, 1.061, 23.628], [2.743, 3.83, 21.87], [9.742, 1.108, 21.676], [6.243, 7.606, 23.256], [9.742, 7.606, 23.256], [9.978, 5.259, 18.016], [9.901, 3.626, 12.135], [10.508, 8.421, 13.942], [0.544, 6.066, 12.713], [7.228, 1.295, 10.17], [2.5, 0.752, 14.946], [8.086, 6.17, 16.758], [8.88, 5.309, 12.285], [9.632, 8.114, 17.991], [6.274, 5.406, 15.487], [7.731, 8.356, 17.209], [4.757, 3.627, 16.378], [10.108, 0.414, 17.723], [3.647, 1.912, 16.109], [6.969, 5.053, 11.841], [9.542, 1.933, 16.343], [5.867, 7.543, 17.468], [8.198, 9.855, 13.348], [4.261, 8.954, 15.792], [3.248, 2.945, 14.086], [2.697, 10.029, 18.156], [2.721, 5.194, 13.328]]}, "run_times": ["melt and quench of 2 cells with the learned potential PET-MAD, 64 runs (166 atoms): 2,901 to 5,282 s each on 4 vCPUs (AMD EPYC, Intel Xeon).", "r²SCAN relaxation, 128 runs (166 atoms): 140 to 1,942 s each on 16 vCPUs (AMD EPYC, Intel Xeon).", "HSE06 single point, 4 runs (166 atoms): 425 to 568 s each on 16 vCPUs (AMD EPYC)."]}